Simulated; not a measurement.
{"formula": "SrZnO2", "space_group": "Pnma", "property": "point defect", "of": {"defect": "Sr vacancy"}, "method": {"name": "r²SCAN supercell at one k-point, searched from several starting structures in PBEsol, corrected for its size, and set against HSE06's band edges, with the energies of the states that are stable or nearly so from a larger supercell of 192 atoms", "program": "VASP 6.6.1, with our DFT code for the band edges and the permittivity, and pydefect 0.10.1 for the correction", "known_error": "This sort of defect wasn't checked systematically, but donors' levels deeper than 0.1 eV were 0.4 eV from measured ones on average, and anion vacancies' 0.6 eV; formation energies were 0.5 eV off for Schottky and Frenkel pairs, nearly all in halides, and a like calculation of neutral oxygen vacancies was 0.8 eV off; those tests had no larger supercell."}, "notes": ["Charges from +2 to −2 were calculated, in a supercell of 96 atoms whose images lie 11.6 Å apart. There, at one mean-value k-point, away from Γ, VASP relaxed 32 defect structures with PBEsol, and then, with r²SCAN, the best at each charge that the defect held. A relaxation stops, often at its first step in the second functional, once it is predicted to gain under 4 meV more in the first or 8 meV in the second, and that gain is counted. One that runs out of steps may have up to 50 meV left. The size correction (after Kumagai and Oba) uses a static permittivity of 12.0 to 15.2 by axis.", "At a charge of 0 or above, the vacancy's holes can bond the anions around it in many ways. So further starting structures brought those anions together, or moved one towards the empty site. The most promising new structures, if any, were also relaxed in r²SCAN, and count where it finds them clearly lower. A still lower one isn't ruled out.", "The remaining notes are on the crystal's structure and ground state.", "The gap in r²SCAN is typically 20 to 30% too narrow, by our tests."], "caution": "Some of these results are doubtful; see the notes after them.", "values": {"host_band_gap_eV": 3.85, "stable_charges": null, "transition_levels": [{"charges": "-1/-2", "above_valence_band_eV": null, "below_conduction_band_eV": null}], "formation_energy_with_fermi_level_at_valence_band_top_eV": {"0": 4.33, "-1": null, "-2": 5.2}, "formation_energy_with_fermi_level_in_mid_gap_eV": 1.35, "growth_for_these_energies": {"favours_the_defect": "most", "chemical_potentials_from_elements_at_0_K_eV": {"Sr": -4.92}, "in_equilibrium_with": ["O₂ gas at 1000 K and 1 bar", "solid ZnO from the Materials Project"]}, "opposite_growth": {"chemical_potentials_from_elements_at_0_K_eV": {"Sr": -2.64}, "in_equilibrium_with": ["solid SrO from the Materials Project", "solid Sr₄Zn₅₁ from the Materials Project"], "adds_to_formation_energy_eV": 2.28}}, "structure": {"cell": {"a": 5.818, "b": 3.337, "c": 11.331}, "sites": [["Sr", "4c", 0.1924, 0.25, 0.131], ["Zn", "4c", 0.2934, 0.25, 0.8688], ["O", "4c", 0.0489, 0.25, 0.7418], ["O", "4c", 0.2619, 0.25, 0.4585]], "relaxed_in": "r²SCAN", "starting_structure": "a measured one from the Crystallography Open Database"}, "ground_state": {"method": "r²SCAN", "program": "our DFT code", "energy_above_hull_meV_per_atom": 0, "magnetic_order": "none"}, "notes_on_the_results": {"notes": ["Aligned by the mean electrostatic potential, HSE06's valence-band top lies 0.82 eV below r²SCAN's, and its conduction-band bottom 0.24 eV above r²SCAN's, whose gap is 2.78 eV with the supercell's settings. Unless it is said below, a deep level stays put while those edges move, so its depth changes by that edge's shift.", "With r²SCAN, VASP also relaxed the states that are stable or nearly so in a larger supercell, of 192 atoms whose images lie 15.1 Å apart, and corrected them likewise. That changed their energies by +0.02 eV at 0 and −0.07 eV at −2. The results include those changes, while the structures and any other state's energy are the first cell's. Counting from the valence-band top, the first cell alone gave (0/−2) unsettled at 0.48 eV.", "The level (−1/−2) isn't settled: at a charge of −1, the search for a trapped hole found only one that has at most a quarter of its orbital on any one atom, and whose depth this method can't give. Such a carrier can still be a small polaron that one atom shares with its neighbours. By r²SCAN or r²SCAN+rVV10, with the self-interaction taken out, most that we examined had over two thirds of their orbital on seven atoms. Whatever that state's energy, the charges 0 and −2 cross 0.43 eV above the valence-band top and 3.41 eV below the conduction-band bottom. It isn't known whether the defect can turn positive.", "At a charge of −2, its 7 nearest O (at first 2.57 to 2.70 Å away) move about 0.2 Å outwards, and its nearest Zn (at first 3.03 Å away) moves about 0.2 Å inwards. At a charge of 0, its 7 nearest O (at first 2.57 to 2.70 Å away) move by up to 0.4 Å outwards and 0.5 Å inwards, and its nearest Zn (at first 3.03 Å away) moves about 0.2 Å inwards, and two O have formed a bond of 1.53 Å.", "At a charge of +2 it or the atoms near it can rearrange, but the best such structure that was found misses being stable by 0.47 eV where it comes nearest: one O atom nearby moves 1.7 Å, and then has 1 O at 1.51 Å, while 2 other O atoms move 0.9 Å towards the site, and 4 atoms have between them formed 2 O–O bonds of 1.52 Å.", "These further numbers aren't settled. A state at a charge of −1 isn't counted, since a carrier might trap itself more deeply. If it is counted, then by r²SCAN's own states, at +2, 0, −1 and −2, the metastable (−1/−2) lies 0.27 eV above the valence-band top. A carrier in a wide orbital is counted from its band edge there, and moves with it from r²SCAN to HSE06. The energy of a hole in a wide orbital depends on the cell. At its one k-point, the perfect crystal's highest filled level lies 0.12 eV below the valence-band top. At a charge of −1 the search for a trapped hole found one that is bound by 0.95 eV, but only 21% of it lies on its leading atom. The distortion that traps the hole costs 0.46 eV, so that its light would peak at 2.43 eV.", "Whether a charge more positive than −1 is stable isn't known, since that turns on an energy that this method can't give.", "These numbers aren't settled, and are only for information. The charges that came out stable are 0 and −2. With the Fermi level at the valence-band top, the formation energy came out at 4.80 eV at a charge of +2 and 4.95 eV or less at −1. A bound isn't a run's energy, but that of the next charge with a weakly bound carrier added. Counted from the valence-band top, the runs put the level (0/−2) at 0.43 eV.", "O₂ is taken as no richer than at 1000 K and 1 bar, and all else is at 0 K. With the Fermi level less than 1.25 eV below the conduction-band bottom its energy is below zero, so it would form until it had pushed the Fermi level back.", "Only the nearest neighbours are listed, so longer bonds may be left out. HSE06 often makes so wide a gap too narrow, by a few tenths of an eV or, in the widest, by over 2 eV, so levels may lie further from one edge or both than is given, and one just inside the true gap may be missed. The edges' error also passes into the formation energies of charged states, and of those with a shallow or localised carrier.", "The remaining notes are on the crystal's structure and ground state.", "Learned potentials relaxed some other structures of this formula and put them higher, and DFT didn't calculate them, so one may still be lower."]}, "run_times": {"this_property": ["Our DFT code, r²SCAN single point (16 atoms, 40 k-points): 11 s on 4 vCPUs (Intel Xeon 6975P-C).", "Our DFT code, HSE06 single point with band energies (16 atoms, 40 k-points, bands at 3 k-points): 47 s on 16 vCPUs (AMD EPYC 9R45).", "Our DFT code, r²SCAN single point with band energies (16 atoms, 135 k-points, bands at 4 k-points): 17 s on 4 vCPUs (Intel Xeon 6975P-C).", "Our DFT code, r²SCAN DFPT Γ-point phonons, permittivity and Born charges with their ground state (16 atoms, 64 k-points, further k-points of its own for the field's response): 5 s on one H100 GPU.", "pydefect, finite-size charge corrections, 32 runs: 2 to 5 s each on 4 vCPUs, summing to 89 s.", "Its runs, timed or not, include those on the perfect crystal, and any on an element, but not those behind its hull of competing phases."]}}